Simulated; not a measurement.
{"step": "HCN* → CN* + H*", "face": "Ni(111)", "about": "Part of a network of reactions for the thermal atomic layer deposition of Ni on itself. The slab was cut from the crystal at rev-vdW-DF2's lattice (a = 3.497 Å), and is 6.1 Å thick, with its lowest 50% of atoms held. It's a magnet in rev-vdW-DF2, with up to 0.7 μB on an atom, and the learned potentials that proposed its structures take no spin. In rev-vdW-DF2's tests of this slab with Cl, CO and an adatom, a finer k-mesh than the energies' moved an energy of adsorption by up to 0.01 eV (0.8%), a wider cell (where the site was the same) by 0.007 eV (0.4%), and more held layers by 0.01 eV (0.6%), where the percentages are of those energies' mean size. r²SCAN+rVV10 makes the clean slab a stronger magnet than rev-vdW-DF2 does (0.81 μB an atom against 0.65), and can stand apart on it: counted from CH₄ and H₂, it puts a C atom 0.48 eV higher, against at most 0.13 on the pure metals without spin.", "method": "Plane-wave PAW DFT in our DFT code. rev-vdW-DF2 made the structures and vibrations, from starts that learned potentials proposed, and r²SCAN+rVV10, optB88-vdW and RPBE are single points on those structures. optB88-vdW is close kin to rev-vdW-DF2, so their agreement shows little, and RPBE has no dispersion, so it binds large fragments too weakly. A star marks what is adsorbed. Each fragment is alone in its cell on a clean face, where a film that grows is crowded and rough. Energies are electronic, with no zero-point energy unless they say so. The slab is Ni64, with its lowest 32 atoms held, in a cell of 0.85 nm² by 22.5 Å, with a dipole correction. Its k-mesh is 2×2 shifted for structures and 3×3 shifted for energies, which are extrapolated from a Gaussian smearing of 0.2 eV. Each energy had a search for lower electronic states. rev-vdW-DF2's also tested for a magnet, and the other methods have spin only where it found one. Wavenumbers are with the slab held still, so by the reduced mass the stretch of a bond to one of its atoms is too low, by up to about half where that atom is much the lighter. Reactants and products are each at their lowest found, and apart, from runs that aren't among those timed here. Free molecules and solids were relaxed in rev-vdW-DF2 too, in cells and meshes of their own, and each method has one cutoff for them and the slab. Atoms count as bonded within 1.22 times the sum of their covalent radii plus 0.1 Å, and hollows of different stacking aren't told apart.", "search": "The learned potential PET-MAD began 18 scans and 40 guesses with the bonds half made, and refined the lowest, which it also tried at 24 other places. Another learned potential climbed from 32 copies of the lowest tops. DFT tried 4 of the lowest paths, and a lower one may exist. Moves between sites and conformers are taken to be faster than the step. One calculator jumped between all these structures, which is the likely cause of any warning on its trajectory's energy.", "known_errors": ["Against 15 barriers of small molecules on Ru, Rh, Ir and NiAl, derived from measurements (three are those of functionals that match molecular beams, one of them RPBE), the mean absolute error was 0.41 eV (46% of the mean size) in rev-vdW-DF2, 0.50 (55%) in r²SCAN+rVV10, 0.35 (39%) in optB88-vdW and 0.16 (18%) in RPBE. On average rev-vdW-DF2 put the 7 from the gas 0.56 eV (77%) too low, the 5 splittings on the surface 0.29 eV (31%) too low and the 3 recombinations 0.28 eV (22%) too high. In rev-vdW-DF2, 29 differences between them of over 0.2 eV (0.87 on average) were 58% off, and 86% had the right sign. So rev-vdW-DF2 missed our pass mark (0.2 eV and 25%, with differences under 50% off and 85% right in sign). RPBE met it. Trends between faces are barely tested. No measured case had a halogen, a precursor or a large ligand, or was on Mo or a silicide.", "A random 162 steps were searched again on PET-MAD alone, about three times as hard and from another seed. In rev-vdW-DF2 its top was over 0.1 eV lower (about 14% of a typical barrier) in 24, and that much higher in 11. Only 10 of the lower ones were converged saddles that lead to the products, and those were at most 0.5 eV lower.", "As a test of the program alone, VASP made r²SCAN+rVV10 single points on the same structures for 1099 steps of smaller fragments without spin. Its barriers differed from our DFT code's by a mean 0.004 eV (0.6% of their mean size), and by at most 0.03."], "outcome": "The top is a saddle that was converged on DFT's forces, with a negative curvature along its mode. DFT relaxations from its two sides gave the structures before and after it. Those could stop at 0.05 eV/Å, so either may be a shelf and no true minimum.", "top_above_the_reactants_eV": {"rev-vdW-DF2": 1.07, "r²SCAN+rVV10": 1.04, "optB88-vdW": 1.08, "RPBE": 1.09, "range": "0.05 eV, 5% of their mean size (0.04 eV without RPBE)"}, "top_above_the_free_molecule_eV": {"rev-vdW-DF2": -0.63, "r²SCAN+rVV10": -0.88, "optB88-vdW": -0.47, "RPBE": 0.26, "range": "1.14 eV, 204% of their mean size (0.41 eV without RPBE)", "signs": "differ, but only by RPBE's"}, "reaction_energy_eV": {"rev-vdW-DF2": 0.07, "r²SCAN+rVV10": -0.06, "optB88-vdW": 0.07, "RPBE": 0.09, "range": "0.15 eV, of values near zero (0.13 eV without RPBE)", "signs": "differ"}, "rates": {"about": "By transition-state theory, at kT/h over the highest in free energy of the top and the two sides, with no tunnelling, diffusion or count of equivalent paths. Where two fragments meet, a constant is per site, and is to be multiplied by both coverages. The adsorbate's atoms vibrate harmonically on a rigid slab, with imaginary modes and those under 50 cm⁻¹ raised to that, which understates the entropy of what is loosely bound.", "°C": [200, 300, 400], "forward": {"rev-vdW-DF2_zero_point_change_to_the_top_eV": -0.16, "rev-vdW-DF2_prefactor_over_the_top_at_300_°C_per_s": "4.0e+13", "log10_rate_constant_per_s": {"rev-vdW-DF2": [3.8, 5.6, 6.9], "r²SCAN+rVV10": [4.1, 5.9, 7.1], "optB88-vdW": [3.6, 5.5, 6.8], "RPBE": [3.5, 5.4, 6.7], "range": [0.6, 0.5, 0.4], "range_without_RPBE": [0.5, 0.4, 0.3]}}, "backward": {"rev-vdW-DF2_zero_point_change_to_the_top_eV": -0.05, "rev-vdW-DF2_prefactor_over_the_top_at_300_°C_per_s": "3.1e+13", "log10_rate_constant_per_s": {"rev-vdW-DF2": [3.3, 5.2, 6.5], "r²SCAN+rVV10": [2.3, 4.3, 5.7], "optB88-vdW": [3.1, 5.0, 6.3], "RPBE": [3.3, 5.2, 6.5], "range": [1.0, 0.9, 0.8], "range_without_RPBE": [1.0, 0.9, 0.8]}}, "from_the_gas": {"about": "Of an ideal gas that is trapped at every collision, and then either leaves or takes this step, on 15 sites a nm².", "collisions_per_site_and_s_at_10_Pa": [16000.0, 14000.0, 13000.0], "log10_chance_per_collision": {"rev-vdW-DF2": [0.0, 0.0, 0.0], "r²SCAN+rVV10": [0.0, 0.0, 0.0], "optB88-vdW": [0.0, 0.0, 0.0], "RPBE": [-4.8, -4.4, -4.1], "range": [4.8, 4.4, 4.1], "range_without_RPBE": [0.0, 0.0, 0.0]}}}, "in_rev-vdW-DF2": {"apart": {"HCN*": "C to 3 Ni; N to 3 Ni", "CN*": "C to 3 Ni; N to 3 Ni", "H*": "H to 3 Ni"}, "along_the_path": {"before": {"eV_against_the_top_on_the_structures_mesh": -1.06, "parting_C1–H2_Å": 1.1, "bonded": "C to 3 Ni; N to 3 Ni"}, "top": {"eV_against_the_top_on_the_structures_mesh": 0.0, "parting_C1–H2_Å": 1.66, "bonded": "C to 3 Ni; H to 1 Ni; N to 3 Ni"}, "after": {"eV_against_the_top_on_the_structures_mesh": -0.91, "parting_C1–H2_Å": 2.77, "bonded": "C to 3 Ni; H to 3 Ni; N to 3 Ni"}}, "at_the_top": {"bonds_to_the_slab_Å": {"C1–Ni(s)": [1.8, 1.92, 1.96], "H2–Ni(s)": [1.51], "N3–Ni(s)": [2.04, 2.12, 2.2]}, "own_bonds_Å": {"C1–N3": 1.26}, "bader_charge_e": -0.75, "bader_charges_e": {"C1": 0.34, "H2": 0.01, "N3": -1.1}, "work_function_eV": {"clean": 5.33, "with_it": 5.33}, "d_band_centre_of_the_bonded_atoms_when_clean_eV": -1.46, "moment_of_the_cell_μB": {"clean": 41.45, "with_it": 40.29}, "largest_move_of_a_slab_atom_Å": 0.24, "wavenumbers_cm-1": "838i 106 206 252 342 381 483 1532 1781", "structure_Å": "C1 0.00 0.00 1.17; H2 0.32 1.53 1.72; N3 0.09 -1.20 1.52; Ni(s) -1.36 -0.62 -0.03; Ni(s) 1.41 -0.63 -0.03; Ni(s) 0.02 1.55 0.24; Ni(s) 0.02 -2.73 0.17"}}, "notes": ["No barrier was sought between the gas and its adsorbed state."], "run_times": ["a search for a fragment's poses with the learned potential PET-MAD (67 atoms): 207 s on 16 vCPUs (Intel Xeon).", "a search for a step's saddles with the learned potential PET-MAD (67 atoms): 761 s on 16 vCPUs (Intel Xeon).", "rev-vdW-DF2 search for a saddle and its ends in our DFT code, with the learned potential PET-MAD choosing the steps, 2 runs (67 atoms): 834 to 1,210 s each on 16 vCPUs (AMD EPYC, Intel Xeon).", "rev-vdW-DF2 relaxation of a slab in our DFT code (64 atoms): 78 s on 16 vCPUs (AMD EPYC).", "rev-vdW-DF2 single point on a slab in our DFT code, with a search for lower electronic states, 3 runs (64 to 67 atoms): 145 to 448 s each on 16 vCPUs (AMD EPYC, Intel Xeon).", "r²SCAN+rVV10 single point on a slab in our DFT code, with a search for lower electronic states, 2 runs (64 to 67 atoms): 367 to 550 s each on 16 vCPUs (AMD EPYC, Intel Xeon).", "optB88-vdW single point on a slab in our DFT code, with a search for lower electronic states, 2 runs (64 to 67 atoms): 158 to 191 s each on 16 vCPUs (AMD EPYC).", "RPBE single point on a slab in our DFT code, with a search for lower electronic states, 2 runs (64 to 67 atoms): 199 to 316 s each on 16 vCPUs (AMD EPYC, Intel Xeon).", "searches for saddles and their ends with a learned potential, and not DFT (67 atoms): 15 s on one shared H100.", "rev-vdW-DF2 force constants of an adsorbate by finite differences in our DFT code (67 atoms): 1,122 s on 16 vCPUs (Intel Xeon)."]}